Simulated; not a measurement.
{"formula": "Ba2Mn2OSe2F2", "space_group": "I4/mmm", "property": "relaxed structure and formation energy", "method": {"name": "r²SCAN", "program": "dft", "known_error": "On oxides and halides in our tests, it missed measured formation enthalpies by 0.07 eV per atom and volumes by 1% on average. Its competing phases and elements may have used any of our builds. Put on one zero, their energies agreed within 0.13 meV per atom in nine of ten, but about one magnetic run in fifty ended in another state."}, "notes": ["A learned potential took the relaxation's first steps, and DFT finished it. No distortion of lower symmetry was looked for, except any that an order of spins or orbitals brings, so the crystal may be unstable against one.", "The hull is built from a list of measured and predicted phases of these elements, in the same method. Most of those were relaxed by a learned potential and then loosely by DFT, which in a few left the potential's cell as it was.", "In our tests the cohesive energies of 22 transition metals missed by 0.4 eV per atom on average, and a compound carries its elements' errors in proportion.", "Our list of phases has no other structure of this formula, so none was compared.", "r²SCAN can choose the wrong magnetic order, or give one to a crystal that really has none."], "caution": "Some of these results are doubtful; see the notes after them.", "values": {"formation_energy_eV_per_atom": -2.58, "energy_above_hull_meV_per_atom": 0, "cohesive_energy_eV_per_atom": 4.82, "band_gap_eV": 1.45, "gap_is_direct": false, "least_direct_gap_eV": 2.09, "density_g_per_cm3": 5.54, "volume_Å3_per_atom": 19.86, "magnetic_order": "antiferromagnetic", "kind_of_order_is_decided_in_this_method": true, "net_moment_μB_per_formula_unit": 0.0, "dimensions_of_bonding": 3, "is_polar": false, "nearest_neighbours_Å": {"Mn–O": 2.12, "Ba–F": 2.63, "Mn–Se": 2.81}, "neighbours": {"Ba": "4 F at 2.63 Å, 4 Se at 3.38 Å and 1 O at 3.41 Å", "Mn": "2 O at 2.12 Å (180° apart), 4 Se at 2.81 Å and 4 Mn at 3.00 Å [MnO₂Se₄ octahedron, angles 82 to 98°]", "O": "4 Mn at 2.12 Å and 2 Ba at 3.41 Å", "Se": "4 Mn at 2.81 Å and 4 Ba at 3.38 Å", "F": "4 Ba at 2.63 Å"}, "lowest_mixture_of_other_formulas": [{"formula": "BaF2", "space_group": "Fm-3m", "share_of_atoms": 0.333, "formation_energy_eV_per_atom": -4.183, "structure_is_from": "the Materials Project"}, {"formula": "Ba2MnSe3", "space_group": "Pnma", "share_of_atoms": 0.333, "formation_energy_eV_per_atom": -1.937, "structure_is_from": "the Materials Project"}, {"formula": "MnO", "space_group": "I-4m2", "share_of_atoms": 0.222, "formation_energy_eV_per_atom": -1.911, "structure_is_from": "our own calculations"}, {"formula": "MnSe", "space_group": "F-43m", "share_of_atoms": 0.111, "formation_energy_eV_per_atom": -0.94, "structure_is_from": "the Materials Project"}], "energy_above_that_mixture_meV_per_atom": -10}, "structure": {"cell": {"a": 4.239, "c": 19.886}, "sites": [["Ba", "4e", 0, 0, 0.1715], ["Mn", "4c", 0, 0.5, 0], ["O", "2a", 0, 0, 0], ["Se", "4e", 0, 0, 0.4073], ["F", "4d", 0, 0.5, 0.25]], "relaxed_in": "r²SCAN", "before_relaxation": {"source": "a calculated one from the Materials Project", "space_group": "I4/mmm", "cell": {"a": 4.32, "c": 20.02}, "sites": [["Ba", "4e", 0, 0, 0.1714], ["Mn", "4c", 0, 0.5, 0], ["O", "2a", 0, 0, 0], ["Se", "4e", 0, 0, 0.4065], ["F", "4d", 0, 0.5, 0.25]]}}, "notes_on_the_results": {"notes": ["Through its 1 O, 4 Se and 4 F, Ba shares faces with 4 Ba and 4 Mn, edges with 4 Ba, and corners with 5 Ba and 8 Mn. Through its 2 O and 4 Se, Mn shares faces with 4 Ba and 4 Mn, edges with 2 Mn, and corners with 8 Ba and 2 Mn (Mn–O–Mn 180°).", "The formation energy is relative to bcc Ba, antiferromagnetic δ-Mn (lower in r²SCAN than its usual form), O₂ molecules, trigonal Se and F₂ molecules.", "The MnO in the mixture lies 37 meV per atom below its usual form, which is in space group Fm-3m (COD 9006658).", "The MnSe in the mixture lies 40 meV per atom below its usual form, which is in space group Fm-3m (COD 1541251).", "The relaxed crystal is itself among the listed phases, one from the Materials Project, and the Materials Project or the COD lists a sample in its space group.", "The band gap is indirect, from the zone-boundary point k = (0.5, 0.5, 0.5) to the zone-boundary point k = (0, 0, 1). The least direct gap lies at the zone-boundary point k = (0.5, 0, 0.5). Here k is in the reciprocal axes of the conventional cell.", "Without a U, the gap in r²SCAN of a compound with moments on an open d shell can be several times too narrow."]}, "run_times": {"relaxation_and_ground_state": ["r²SCAN single point, 12 runs (spin-polarised): from 8 s (9 atoms, 100 k-points, light settings) to 22 s (18 atoms, 64 k-points, light settings) on 4 vCPUs (AMD EPYC), summing to 3.3 min.", "r²SCAN single point, 3 runs (spin-polarised, light settings): from 15 s (18 atoms, 100 k-points) to 17 s (36 atoms, 50 k-points) on 16 vCPUs (AMD EPYC), summing to 48 s.", "r²SCAN relaxation, 3 runs (9 atoms, spin-polarised): from 16 s (64 k-points, 6 steps) to 18 s (100 k-points, 2 steps) on 4 vCPUs (AMD EPYC), summing to 51 s.", "r²SCAN single point with band energies, 2 runs (9 atoms, 243 k-points, spin-polarised): 13 s (bands at 43 k-points) and 16 s (bands at 93 k-points) on 16 vCPUs (AMD EPYC).", "r²SCAN single point with band energies, 2 runs (9 atoms, 243 k-points, spin-polarised): 25 s (bands at 9 k-points) and 25 s (bands at 5 k-points) on 4 vCPUs (AMD EPYC).", "Together these used 41 vCPU-minutes."]}}